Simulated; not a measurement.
{"formula": "Ca3IrIn", "space_group": "Fmmm", "property": "Mössbauer parameters", "of": {"nucleus": "193Ir"}, "method": {"name": "r²SCAN", "program": "dft", "known_error": "These runs use's own PAW data, which differ from the ground state's."}, "notes": ["Spin–orbit coupling is left out, which can move the gradients at and beside Ir and In. In our tests it moved some heavy elements' by next to nothing, and Bi's in Bi₂Se₃ by over half."], "values": {"sites": {"Ir": {"isomer_shift_mm_per_s": 1.69, "quadrupole_splitting_mm_per_s": -4.31, "Vzz_1e21_V_per_m2": -26.2, "asymmetry": 0.64, "Vzz_axis": "along a"}}}, "structure": {"cell": {"a": 6.63, "b": 9.813, "c": 16.39}, "sites": [["Ca", "8i", 0, 0, 0.2042], ["Ca", "16m", 0, 0.198, 0.39], ["Ir", "8f", 0.25, 0.25, 0.25], ["In", "8g", 0.2101, 0, 0]], "relaxed_in": "r²SCAN", "starting_structure": "a calculated one from the Alexandria database"}, "ground_state": {"method": "r²SCAN", "program": "dft", "energy_above_hull_meV_per_atom": 57, "magnetic_order": "none"}, "notes_on_the_results": {"notes": ["The parameters are for atoms at rest. Velocities are for the γ ray of 73 keV. The splitting has the sign of eQVzz, for the ground level's tabulated quadrupole moment Q of +751 mb (Stone, IAEA, INDC(NDS)-0833, 2021).", "By Löwdin's projections in the DFT code, Ir's d orbitals hold 8.37 electrons, and dxy + dx²−y² − (dxz + dyz)/2 − dz² is +0.14, with z along the axis of Vzz. These counts move charge from anions to cations, so they compare only between sites with like neighbours, and to about 0.03 electron. A positive imbalance makes Vzz more positive, but uneven p orbitals, which aren't counted, often outweigh it.", "The isomer shift is against Ir metal, from the density at the nucleus by a straight line that is fitted to the measured shifts of 7 sites. So few sites make the known error itself unsure, and five of them are complex ions, which we calculated in salts of our own choice."]}, "run_times": {"this_property": ["r²SCAN single point with electric field gradients (10 atoms, 1,500 k-points): 5.0 min on 4 vCPUs (Intel Xeon).", "r²SCAN single point with electric field gradients on a coarser k-mesh as a check (10 atoms, 720 k-points): 85 s on 4 vCPUs (Intel Xeon).", "r²SCAN single point (10 atoms, 300 k-points): 33 s on 4 vCPUs (AMD EPYC).", "Together these used 28 vCPU-minutes."]}}